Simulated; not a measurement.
{"formula": "BaTe2O6", "space_group": "Cmcm", "property": "Seebeck coefficient against doping and temperature", "of": {"carriers": "holes"}, "method": {"name": "Boltzmann equation at a constant relaxation time, on HSE06's bands with spin–orbit coupling, as our own script fitted them to its levels and r²SCAN's", "program": "The DFT code and BoltzTraP2 26.3.1", "known_error": "In our only tests with gaps over 1 eV in r²SCAN, on three oxides and TiCoSb, whose gaps reach 2.2 eV, it fell short of all 14 measured coefficients, typically by a third."}, "notes": ["BoltzTraP2 interpolated the bands from 160 k-points that symmetry leaves distinct, and misses further points near the edges by about 1 meV.", "Each mass is that of one parabolic band with as many holes and the same conductivity or Seebeck coefficient.", "While one sign of carrier conducts, the coefficient depends on how the relaxation time changes with energy, and not on its length. The second set of values has scattering in proportion to the density of states, which in doped crystals missed measurements by more, nearly always falling short, and sometimes had the wrong sign.", "Doping only moves the Fermi level in the static crystal's bands, which is crude at 10²¹ per cm³. Phonon drag and polarons are left out, and whether the crystal can be so doped or so heated isn't calculated.", "The remaining notes are on the crystal's structure and ground state.", "The gap in r²SCAN is typically 20 to 30% too narrow, by our tests."], "caution": "Some of these results are doubtful; see the notes after them.", "structure": {"cell": {"a": 5.598, "b": 12.87, "c": 7.363}, "sites": [["Ba", "4c", 0, 0.2796, 0.25], ["Te", "4a", 0, 0, 0], ["Te", "4c", 0, 0.5852, 0.25], ["O", "4c", 0, 0.7272, 0.25], ["O", "4c", 0, 0.953, 0.25], ["O", "16h", 0.2362, 0.1051, 0.0449]], "relaxed_in": "r²SCAN", "starting_structure": "a calculated one from the Materials Project"}, "values": {"net_doping_per_cm3": [1e+18, 1e+19, 1e+20, 1e+21], "seebeck_coefficient_microvolt_per_K": {"300 K": [662, 464, 267, 98], "600 K": [746, 548, 351, 165], "900 K": [788, 590, 392, 198]}, "seebeck_coefficient_with_scattering_by_density_of_states_microvolt_per_K": {"300 K": [638, 440, 242, 55], "600 K": [713, 514, 317, 138], "900 K": [768, 570, 373, 187]}, "seebeck_coefficient_by_axis_microvolt_per_K": {"a": {"300 K": [667, 468, 272, 107], "600 K": [755, 557, 360, 174], "900 K": [796, 597, 399, 204]}, "b": {"300 K": [771, 572, 374, 160], "600 K": [841, 644, 445, 243], "900 K": [909, 711, 512, 315]}, "c": {"300 K": [641, 442, 243, 42], "600 K": [685, 486, 287, 82], "900 K": [718, 520, 321, 123]}}, "conductivity_over_relaxation_time_1e18_per_ohm_m_s": {"300 K": [0.013, 0.13, 1.3, 11], "600 K": [0.011, 0.11, 1.1, 10], "900 K": [0.01, 0.1, 1.0, 9.7]}, "conductivity_over_relaxation_time_by_axis_1e18_per_ohm_m_s": {"a": {"300 K": [0.032, 0.32, 3.1, 29], "600 K": [0.029, 0.29, 2.9, 28], "900 K": [0.028, 0.28, 2.7, 27]}, "b": {"300 K": [3.8e-05, 0.00038, 0.0041, 0.076], "600 K": [7.4e-05, 0.00074, 0.0076, 0.093], "900 K": [0.00011, 0.0011, 0.011, 0.13]}, "c": {"300 K": [0.0072, 0.072, 0.7, 4.7], "600 K": [0.0045, 0.045, 0.44, 3.0], "900 K": [0.003, 0.03, 0.29, 2.2]}}, "fermi_level_below_the_valence_band_top_eV": {"300 K": [-0.15, -0.09, -0.02, 0.08], "600 K": [-0.34, -0.22, -0.1, 0.05], "900 K": [-0.55, -0.37, -0.19, 0.01]}, "conductivity_mass_in_electron_masses": {"300 K": [2.2, 2.2, 2.2, 2.5], "600 K": [2.5, 2.5, 2.5, 2.7], "900 K": [2.8, 2.8, 2.8, 2.9]}, "seebeck_mass_in_electron_masses": {"300 K": [3.7, 3.7, 3.6, 3.5], "600 K": [3.5, 3.5, 3.5, 3.5], "900 K": [3.3, 3.3, 3.3, 3.2]}, "highest_power_factor_over_relaxation_time_1e10_W_per_m_K2_s": {"300 K": 12, "600 K": 28, "900 K": 38}, "doping_at_that_power_factor_per_cm3": {"300 K": 4e+20, "600 K": 1e+21, "900 K": 1e+21}, "seebeck_coefficient_at_that_power_factor_microvolt_per_K": {"300 K": 158, "600 K": 165, "900 K": 198}, "gap_of_these_bands_eV": 3.33}, "ground_state": {"method": "r²SCAN", "program": "dft", "energy_above_hull_meV_per_atom": 0, "magnetic_order": "none"}, "notes_on_the_results": {"notes": ["The bands are r²SCAN's, corrected by a fit to HSE06's own levels at 38 k-points. Near the edges the fit misses a point that is left out of it by about 4 meV, on average.", "The bands have a gap of 3.33 eV, against a gap of 2.52 eV in r²SCAN with spin–orbit coupling.", "Within 0.3 eV of their top, the valence bands have maxima at the zone-boundary point k = (0.5, 0.5, 0) (one valley), at the zone-boundary point k = (0.5, 0.5, 0) (one valley, 0.13 eV lower) and at the zone-boundary point k = (0.5, 0.5, 0.5) (one valley, 0.14 eV lower). Here k is in the reciprocal axes of the conventional cell. Valleys with a barrier of under 15 meV between them count as one.", "The values without an axis are for grains of all orientations side by side. It can conduct under 5% as well along b as it does at best, so the coefficient there is of little use.", "The highest power factor is sought among the dopings of 10¹⁷ to 10²¹ per cm³ that give the coefficient the carriers' own sign, and leave the Fermi level within 0.5 eV of the gap. At 600 and 900 K it is still rising at one of those limits."]}, "run_times": {"this_property": ["r²SCAN+SOC single point with band energies, 6 runs (18 atoms, 45 k-points): from 11 s (bands at 6 k-points) to 38 s (bands at 76 k-points) on 16 vCPUs (AMD EPYC), summing to 2.3 min.", "Gaussian-process model of a hybrid's correction to the bands, 3 runs: 1 s each on 4 vCPUs, summing to 3 s.", "HSE06+SOC single point with band energies, 4 runs (18 atoms, 3×3×3 k-mesh, light settings): from 61 s (bands at 6 k-points) to 80 s (bands at 9 k-points) on 32 vCPUs (AMD EPYC), summing to 4.6 min.", "BoltzTraP2, band interpolation and Boltzmann transport (18 atoms, 8 bands, 160 irreducible k-points): 4 s on 4 vCPUs (AMD EPYC).", "BoltzTraP2, band interpolation and search for valleys (18 atoms, 8 bands, 160 irreducible k-points): 2 s on 4 vCPUs (AMD EPYC).", "Together these used 3.1 vCPU-hours."]}}